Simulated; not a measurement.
{"formula": "Ag5Au4In", "space_group": "C2/m", "property": "optical response and colour of a metal", "method": {"name": "r²SCAN", "program": "dft", "known_error": "In our tests on 21 metals, its reflectance near 633 nm missed the measured one by 4 percentage points in the median, but by 19 to 28 in copper, TiN and AuAl₂, and in an earlier test by 38 in VN."}, "notes": ["The spectrum is that of independent particles, without local fields or spin–orbit coupling. The free electrons' damping isn't calculated, but taken as 0.1 eV. The transitions between bands are smeared by 0.1 eV, and their lifetimes, which would smooth peaks and dips, are left out.", "A reflectance is a flat surface's at normal incidence, and the colour is that of its mirror reflection in daylight. They and ε are means over polarisations. The film is free-standing and has that mean ε, and the sunlight is AM1.5G. The sphere is far smaller than the wavelength, and a value for a range is a mean over photon energy.", "r²SCAN puts the filled d bands of Ag and Au too high, so any transitions from them begin too low, in a true metal by some tenths of an eV.", "The lowest plasmon is taken as the first energy at which ε₁ rises through zero with an ε₂ under 2, or under 5 if that zero is sharp."], "values": {"unscreened_plasma_energy_of_free_electrons_eV": 7.54, "least_unscreened_plasma_energy_over_polarisations_eV": 6.95, "polarisation_of_plasmon_and_onset": "in the direction in which the crystal conducts best", "lowest_plasmon_eV": null, "interband_onset_eV": null, "reflectance_percent": {"450 nm": 64, "550 nm": 77, "633 nm": 85, "650 nm": 87}, "permittivity_at_633_nm": {"ε1": -16, "ε2": 5.6}, "interband_ε2": {"0.5 eV": 98, "0.75 eV": 42, "1 eV": 18, "1.25 eV": 9.7, "1.5 eV": 5.9, "2 eV": 4.9, "3 eV": 4.9, "5 eV": 4.0}, "plasmonic_quality_−ε1/ε2_at_633_nm": 2.8, "colour_CIELAB": {"L*": 90, "a*": 2, "b*": 11, "C*": 12}, "sunlight_absorbed_by_an_opaque_piece_percent": 17, "daylight_through_a_10_nm_film_percent": 45, "width_of_hyperbolic_range_eV": 0.0, "absorption_of_a_small_sphere_in_water_um2_per_um3": {"400 to 700 nm": 31, "700 to 1350 nm": 1.2}, "mean_interband_ε2_from_800_to_2500_nm": 28}, "structure": {"cell": {"a": 14.989, "b": 4.163, "c": 5.862, "beta": 103.67}, "sites": [["Ag", "2a", 0, 0, 0], ["Ag", "4i", 0.202, 0, 0.0974], ["Ag", "4i", 0.3973, 0, 0.7108], ["Au", "4i", 0.1992, 0, 0.5943], ["Au", "4i", 0.4013, 0, 0.2035], ["In", "2c", 0, 0, 0.5]], "relaxed_in": "r²SCAN", "starting_structure": "a calculated one from the Alexandria database"}, "ground_state": {"method": "r²SCAN", "program": "dft", "energy_above_hull_meV_per_atom": 13, "magnetic_order": "none"}, "notes_on_the_results": {"notes": ["The free electrons' plasma energy is 7.54 eV (7.9 at 5° from a, 7.8 along b and 7.0 nearly perpendicular to the ab plane). The plasmon is given for light polarised in the direction in which the crystal conducts best. That polarisation's ε₁ first rises through zero at 6.43 eV, but with an ε₂ of 3.3 that is too damped to count as a plasmon. With such a loss a zero counts only if its width is under a fifth of its energy, and this one's width is more than that energy. That polarisation has no plasmon up to 23 eV.", "For light polarised in the direction in which the crystal conducts best, the ε₂ of the transitions between bands is already over 1 at 0.3 eV, the lowest energy that is looked at, so no onset is given.", "At 633 nm, depending on the polarisation, the reflectance runs from 84 to 86%, a contrast of 2 points.", "The absorption of a small sphere of it in water has no strong, clear peak between 0.5 and 5 eV, but rises to 93 μm² per μm³ by 5 eV. The sphere's plasmon needs ε₁ near −3.5 and a small ε₂.", "From 6.14 eV to 6.45 eV, ε₁ is negative for one polarisation and positive for another. But to count as hyperbolic it has to be larger in size than ε₂ in both, and no such range is 0.05 eV wide. Within that stretch it comes nearest at 6.29 eV, where ε is −0.06 + 3.3i at 11° from a and 0.06 + 3.3i at 24° from c."]}, "run_times": {"this_property": ["r²SCAN single point with independent-particle optics (10 atoms, 360 k-points, 180-point k-mesh for the optics, 147 bands, k·p interpolation between the k-points): 55 s on 16 vCPUs (AMD EPYC)."]}}